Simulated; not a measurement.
{"formula": "Ba3W2O9", "space_group": "R-3c", "property": "electronic permittivity and Born charges", "method": {"name": "HSE06 perturbation theory, with the ions held, on the structure from r²SCAN", "program": "dft", "known_error": "In our tests of HSE06 on 19 crystals without moments, the electronic permittivity was typically 2% from the measured one, and at worst 35% too low."}, "notes": ["The indices and the reflectance, at normal incidence, hold well below the gap and above the vibrations, and the polarisability is by Clausius and Mossotti's relation. A single permittivity is a mean over directions, and the single index and the reflectance follow from the mean electronic permittivity. The principal indices are listed lowest first, and the birefringence is their spread.", "Tensors have x along a and y in the plane of a and b, and a Born tensor is that of the atom at its site's listed position, with a row for each direction of the field. An element's sites are numbered in the structure's order.", "The structure's stability wasn't tested in HSE06.", "The values leave out spin–orbit coupling.", "The remaining notes are on the crystal's structure and ground state.", "In a wide-gap oxide of Ti, V, Nb, Ta, Mo or W, the gap in r²SCAN is typically 0 to 15% below the measured edge of absorption, by our tests."], "structure": {"cell": {"a": 10.159, "c": 13.996}, "sites": [["Ba", "18e", 0.3291, 0, 0.25], ["W", "12c", 0, 0, 0.145], ["O", "18e", 0.8549, 0, 0.25], ["O", "36f", -0.0014, 0.1604, 0.0896]], "relaxed_in": "r²SCAN", "starting_structure": "a measured one from the Crystallography Open Database"}, "values": {"electronic_permittivity": 3.76, "refractive_index": 1.94, "principal_refractive_indices": [1.916, 1.949, 1.949], "birefringence": 0.033, "reflectance_below_the_gap": 0.102, "electronic_polarisability_Å3_per_formula_unit": 23.8, "electronic_permittivity_tensor": [[3.8, 0, 0], [0, 3.8, 0], [0, 0, 3.67]], "born_charges_e": [{"site": "Ba", "mean": 2.93, "tensor": [[3.19, 0, 0], [0, 2.99, -0.01], [0, -0.26, 2.6]]}, {"site": "W", "mean": 5.16, "tensor": [[5.02, 0.03, 0], [-0.03, 5.02, 0], [0, 0, 5.43]]}, {"site": "O1", "mean": -2.27, "tensor": [[-2.62, 0, 0], [0, -1.54, 0.03], [0, 0.04, -2.66]]}, {"site": "O2", "mean": -2.05, "tensor": [[-1.77, 0.72, -0.31], [0.78, -2.59, 0.57], [-0.53, 0.92, -1.78]]}]}, "ground_state": {"method": "r²SCAN", "program": "dft", "energy_above_hull_meV_per_atom": 0, "magnetic_order": "none"}, "notes_on_the_results": {"notes": ["The field's k-mesh was a little too coarse. So the response is corrected by two thirds of the change that r²SCAN shows from that mesh to a converged one, since HSE06's electronic permittivity changed by about that share in our tests. Uncorrected, its mean is 3.73."]}, "run_times": {"this_property": ["HSE06 single point (28 atoms, 2×2×2 k-mesh): 45 s on 16 vCPUs (Intel Xeon).", "HSE06 DFPT permittivity and Born charges with their ground state (28 atoms, 2×2×2 k-mesh): 18 min on 16 vCPUs (Intel Xeon).", "r²SCAN DFPT permittivity and Born charges with their ground state, 2 runs (28 atoms): 66 s (2×2×2 k-mesh) and 2.9 min (3×3×3 k-mesh, 4×4×4 k-mesh for the field's response in a reduced basis) on 16 vCPUs (Intel Xeon).", "Together these used 6.1 vCPU-hours."]}}